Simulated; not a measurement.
{"formula": "La2Ir2Au", "space_group": "Immm", "property": "relaxed structure and formation energy", "method": {"name": "r²SCAN", "program": "dft", "known_error": "On alloys and other crystals with few anions or none in our tests, it missed measured formation enthalpies by 0.05 eV per atom and volumes by 1.5% on average. Its competing phases and elements may have used any of our builds. Put on one zero, their energies agreed within 0.13 meV per atom in nine of ten, but about one magnetic run in fifty ended in another state."}, "notes": ["A learned potential took the relaxation's first steps, and DFT finished it. No distortion of lower symmetry was looked for, except any that an order of spins or orbitals brings, so the crystal may be unstable against one.", "The values with spin–orbit coupling rest on a further run, with no atom moved. All the others leave it out.", "The hull is built from a list of measured and predicted phases of these elements, in the same method. Most of those were relaxed by a learned potential and then loosely by DFT, which in a few left the potential's cell as it was.", "In our tests the cohesive energies of 22 transition metals missed by 0.4 eV per atom on average, and a compound carries its elements' errors in proportion.", "The states at the Fermi level are averaged over about 0.1 eV.", "The formation energy is relative to double hcp La, fcc Ir and fcc Au.", "Our list of phases has no other structure of this formula, so none was compared."], "caution": "Some of these results are doubtful; see the notes after them.", "values": {"formation_energy_eV_per_atom": -0.755, "energy_above_hull_meV_per_atom": 88, "cohesive_energy_eV_per_atom": 5.86, "band_gap_eV": 0.0, "states_at_fermi_level_per_eV_per_atom": 0.6, "unenhanced_sommerfeld_coefficient_mJ_per_K2_per_mol_of_atoms": 1.41, "density_g_per_cm3": 12.61, "volume_Å3_per_atom": 22.63, "magnetic_order": "none", "formation_energy_with_spin_orbit_eV_per_atom": -0.748, "band_gap_with_spin_orbit_eV": 0.0, "states_at_fermi_level_with_spin_orbit_per_eV_per_atom": 0.6, "dimensions_of_bonding": 3, "is_polar": false, "nearest_neighbours_Å": {"Ir–Ir": 2.62, "Ir–Au": 2.81, "La–Ir": 2.95}, "neighbours": {"La": "6 Ir (2 at 2.95 and 4 at 3.17 Å), 4 Au (2 at 3.38 and 2 at 3.40 Å) and 5 La (1 at 3.49 and 4 at 3.78 Å)", "Ir": "2 Ir at 2.62 and 3.21 Å, 2 Au at 2.81 Å and 6 La (2 at 2.95 and 4 at 3.17 Å)", "Au": "4 Ir at 2.81 Å and 8 La (4 at 3.38 and 4 at 3.40 Å)"}, "lowest_mixture_of_other_formulas": [{"formula": "LaIr2", "space_group": "Fd-3m", "share_of_atoms": 0.45, "formation_energy_eV_per_atom": -0.781, "structure_is_from": "the Materials Project"}, {"formula": "La2IrAu", "space_group": "C2/m", "share_of_atoms": 0.4, "formation_energy_eV_per_atom": -0.896, "structure_is_from": "our own calculations"}, {"formula": "LaAu2", "space_group": "Imma", "share_of_atoms": 0.15, "formation_energy_eV_per_atom": -0.883, "structure_is_from": "the Materials Project"}], "energy_above_that_mixture_meV_per_atom": 88}, "structure": {"cell": {"a": 4.606, "b": 5.826, "c": 8.432}, "sites": [["La", "4i", 0, 0, 0.2931], ["Ir", "4g", 0, 0.2754, 0], ["Au", "2b", 0, 0.5, 0.5]], "relaxed_in": "r²SCAN", "before_relaxation": {"source": "a guess, made by putting other elements into a known structure and scaling its cell", "space_group": "Immm", "cell": {"a": 4.42, "b": 5.952, "c": 8.729}, "sites": [["La", "4i", 0, 0, 0.302], ["Ir", "4g", 0, 0.2523, 0], ["Au", "2b", 0, 0.5, 0.5]]}}, "notes_on_the_results": {"notes": ["In a separate calculation of its elastic constants at 0 K, a strain lowered the structure's energy, so it came out mechanically unstable. These values are for it undistorted.", "No lower state came from starting with parallel or opposed spins."]}, "run_times": {"relaxation_and_ground_state": ["The learned potential PET-MAD, first guess at the structure, which DFT may not use (5 atoms): 12 s on 4 vCPUs (AMD EPYC).", "r²SCAN single point, 9 runs: from 7 s (5 atoms, 288 k-points, light settings) to 27 s (10 atoms, 144 k-points, spin-polarised, light settings) on 4 vCPUs (AMD EPYC), summing to 2.4 min.", "r²SCAN single point, 2 runs (10 atoms, 144 k-points, spin-polarised, light settings): 11 to 14 s each on 16 vCPUs (AMD EPYC).", "r²SCAN relaxation (5 atoms, 384 k-points, 6 steps): 30 s on 4 vCPUs (AMD EPYC).", "r²SCAN single point with band energies (5 atoms, 576 k-points, bands at 322 k-points): 10 s on 16 vCPUs (AMD EPYC).", "r²SCAN single point with density of states (5 atoms, 256 k-points, 2,048-point k-mesh for the density of states): 17 s on 4 vCPUs (AMD EPYC).", "r²SCAN+SOC single point with density of states (5 atoms, 256 k-points, 2,048-point k-mesh for the density of states): 28 s on 16 vCPUs (AMD EPYC).", "Together these used 30 vCPU-minutes."]}}